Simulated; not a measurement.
{"formula": "BaCO3", "space_group": "Pnma", "property": "point defect", "of": {"defect": "O vacancy", "site": ["O", "8d", 0.0825, 0.0406, 0.8163]}, "method": {"name": "HSE06 supercell at one k-point, with the atoms held where r²SCAN left them after a search in PBEsol, and corrected for its size", "program": "VASP 6.6.1, with our DFT code for the band gap and the permittivities, and pydefect 0.10.1 for the correction", "known_error": "Seven anion vacancies' levels were 0.5 eV from measured ones on average."}, "notes": ["Charges from +2 to −2 were calculated, in a supercell of 80 atoms whose images lie 11.0 Å apart. There, at one mean-value k-point, away from Γ, VASP relaxed nine defect structures with PBEsol, and then, with r²SCAN, the best at each charge that the defect held. A relaxation stops, often at its first step in the second functional, once it is predicted to gain under 4 meV more in the first or 8 meV in the second, and that gain is counted. One that runs out of steps may have up to 50 meV left. The size correction (after Kumagai and Oba) uses a static permittivity of 6.9 to 7.8 by axis. Of two sites it is on the one that is lowest at a charge of +2, by 0.07 eV in PBEsol. Its other charges were started only there, and on another site its levels may differ.", "The remaining notes are on the crystal's structure and ground state.", "The gap in r²SCAN is typically 20 to 30% too narrow, by our tests."], "caution": "Some of these results are doubtful; see the notes after them.", "structure": {"cell": {"a": 6.396, "b": 5.332, "c": 8.948}, "sites": [["Ba", "4c", 0.2458, 0.25, 0.0838], ["C", "4c", 0.0823, 0.25, 0.7441], ["O", "4c", 0.0892, 0.25, 0.6001], ["O", "8d", 0.0825, 0.0406, 0.8163]], "relaxed_in": "r²SCAN", "starting_structure": "a measured one from the Crystallography Open Database"}, "values": {"host_band_gap_eV": 6.27, "stable_charges": [2, 1, 0, -1], "transition_levels": [{"charges": "+2/+1", "above_valence_band_eV": 1.64, "below_conduction_band_eV": 4.64}, {"charges": "+1/0", "above_valence_band_eV": 2.58, "below_conduction_band_eV": 3.69}, {"charges": "0/-1", "above_valence_band_eV": 6.06, "below_conduction_band_eV": 0.21}]}, "ground_state": {"method": "r²SCAN", "program": "our DFT code", "energy_above_hull_meV_per_atom": 0, "magnetic_order": "none"}, "notes_on_the_results": {"notes": ["VASP then ran HSE06 on four of the defect's structures and on the perfect cell, with the atoms held. Those are the states that were stable in r²SCAN or might become so, and the hybrid hasn't tested any other charge. The valence-band top is the perfect cell's highest level, moved by r²SCAN's step from its k-point to the true top, and the gap of 6.3 eV is HSE06's by our DFT code.", "As the Fermi level rises through the gap, the defect's charge goes from +2 to +1, then 0, then −1. (+2/+1) lies 1.64 eV above the valence-band top and 4.64 eV below the conduction-band bottom. (+1/0) lies 2.58 eV above the valence-band top and 3.69 eV below the conduction-band bottom. (0/−1) lies 6.06 eV above the valence-band top and 0.21 eV below the conduction-band bottom.", "Counting from the valence-band top, the study from r²SCAN's energies, in the same gap, has (+2/+1) at 1.48 eV; (+1/0) at 2.52 eV; (0/−1) at 5.88 eV.", "At a charge of +2, its nearest C (at first 1.29 Å away) moves about 0.35 Å outwards. At a charge of +1, with one unpaired electron and 96% of the atoms' spin on one C and two O, its nearest C (at first 1.29 Å away) moves by under 0.05 Å on average. At a charge of 0, its nearest C (at first 1.29 Å away) moves about 0.2 Å inwards. At a charge of −1, with one unpaired electron and 49% of the atoms' spin on one C, its nearest C (at first 1.29 Å away) moves about 0.2 Å inwards.", "In the study in r²SCAN, the last electron at a charge of −1 is bound hardly more deeply, if at all, than one that traps itself in the perfect crystal, which gains 1.01 eV with its self-interaction avoided. So it may belong or pass to the host, and that charge may not be stable. HSE06 often makes so wide a gap too narrow, by a few tenths of an eV or, in the widest, by over 2 eV, so levels may lie further from one edge or both than is given, and one just inside the true gap may be missed."]}, "run_times": {"this_property": ["Our DFT code, r²SCAN single point (20 atoms, 36 k-points): 11 s on 4 vCPUs (AMD EPYC).", "Our DFT code, HSE06 single point (20 atoms, 24 k-points): 39 s on 16 vCPUs (AMD EPYC).", "Our DFT code, r²SCAN single point with band energies (20 atoms, 90 k-points, bands at 4 k-points): 13 s on 4 vCPUs (AMD EPYC).", "Our DFT code, r²SCAN DFPT Γ-point phonons, permittivity and Born charges with their ground state (20 atoms, 36 k-points, further k-points of its own for the field's response): 31 s on 16 vCPUs (AMD EPYC).", "pydefect, finite-size charge corrections, 14 runs: 2 s each on 4 vCPUs, summing to 28 s.", "Its runs, timed or not, include those on the perfect crystal, and the semilocal search for the defect's structures."]}}